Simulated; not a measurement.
{"formula": "Ni15Ge4Si", "space_group": "P4/mmm", "property": "relaxed structure and formation energy", "method": {"name": "r²SCAN", "program": "dft", "known_error": "On alloys and other crystals with few anions or none in our tests, it missed measured formation enthalpies by 0.05 eV per atom and volumes by 1.5% on average. Its competing phases and elements may have used any of our builds. Put on one zero, their energies agreed within 0.13 meV per atom in nine of ten, but about one magnetic run in fifty ended in another state."}, "notes": ["A learned potential took the relaxation's first steps, and DFT finished it. No distortion of lower symmetry was looked for, except any that an order of spins or orbitals brings, so the crystal may be unstable against one.", "The hull is built from a list of measured and predicted phases of these elements, in the same method. Most of those were relaxed by a learned potential and then loosely by DFT, which in a few left the potential's cell as it was.", "In our tests the cohesive energies of 22 transition metals missed by 0.4 eV per atom on average, and a compound carries its elements' errors in proportion.", "The states at the Fermi level are averaged over about 0.1 eV.", "A label such as Ni1 counts that element's sites, in the structure's order.", "The formation energy is relative to ferromagnetic fcc Ni, diamond Ge and diamond Si.", "Our list of phases has no other structure of this formula, so none was compared."], "caution": "Some of these results are doubtful; see the notes after them.", "values": {"formation_energy_eV_per_atom": -0.282, "energy_above_hull_meV_per_atom": 0, "cohesive_energy_eV_per_atom": 4.78, "band_gap_eV": 0.0, "states_at_fermi_level_per_eV_per_atom": 0.47, "unenhanced_sommerfeld_coefficient_mJ_per_K2_per_mol_of_atoms": 1.12, "density_g_per_cm3": 9.14, "volume_Å3_per_atom": 10.9, "magnetic_order": "ferromagnetic", "kind_of_order_is_decided_in_this_method": false, "net_moment_μB_per_formula_unit": 0.57, "dimensions_of_bonding": 3, "is_polar": false, "nearest_neighbours_Å": {"Ni–Ni": 2.44, "Ni–Si": 2.44, "Ni–Ge": 2.49}, "neighbours": {"Ni1": "8 Ni at 2.44 Å and 4 Si at 2.49 Å [cuboctahedron]", "Ni2, Ni3, Ni4 and Ni6": "8 Ni at 2.49 to 2.51 Å and 4 Ge at 2.49 to 2.50 Å [cuboctahedron]", "Ni5": "8 Ni (2 at 2.44, 4 at 2.49 and 2 at 2.51 Å), 2 Si at 2.44 Å and 2 Ge at 2.51 Å [cuboctahedron]", "Ge1 and Ge2": "12 Ni at 2.49 to 2.51 Å [cuboctahedron]", "Si": "12 Ni (8 at 2.44 and 4 at 2.49 Å) [cuboctahedron]"}, "shortest_distances_of_other_pairs_Å": {"Ge–Si": 3.48, "Ge–Ge": 3.52, "Si–Si": 3.52}, "lowest_mixture_of_other_formulas": [{"formula": "Ni3Ge", "space_group": "Pm-3m", "share_of_atoms": 0.8, "formation_energy_eV_per_atom": -0.244, "structure_is_from": "the Materials Project"}, {"formula": "Ni3Si", "space_group": "Pm-3m", "share_of_atoms": 0.2, "formation_energy_eV_per_atom": -0.437, "structure_is_from": "the Materials Project"}], "energy_above_that_mixture_meV_per_atom": 0}, "structure": {"cell": {"a": 3.519, "c": 17.596}, "sites": [["Ni", "1a", 0, 0, 0], ["Ni", "2e", 0, 0.5, 0.5], ["Ni", "2g", 0, 0, 0.1975], ["Ni", "2g", 0, 0, 0.3992], ["Ni", "4i", 0, 0.5, 0.0961], ["Ni", "4i", 0, 0.5, 0.2984], ["Ge", "2h", 0.5, 0.5, 0.1978], ["Ge", "2h", 0.5, 0.5, 0.3993], ["Si", "1c", 0.5, 0.5, 0]], "relaxed_in": "r²SCAN", "before_relaxation": {"source": "a calculated one from the Alexandria database", "space_group": "P4/mmm", "cell": {"a": 3.563, "c": 17.804}, "sites": [["Ni", "1a", 0, 0, 0], ["Ni", "2e", 0, 0.5, 0.5], ["Ni", "2g", 0, 0, 0.1975], ["Ni", "2g", 0, 0, 0.3993], ["Ni", "4i", 0, 0.5, 0.0959], ["Ni", "4i", 0, 0.5, 0.2985], ["Ge", "2h", 0.5, 0.5, 0.1977], ["Ge", "2h", 0.5, 0.5, 0.3993], ["Si", "1c", 0.5, 0.5, 0]]}}, "notes_on_the_results": {"notes": ["The relaxed crystal is itself among the listed phases, one from Alexandria.", "The magnetic order is undecided, since the lowest states are too close to rank with confidence. DFT often gives a metal weak moments that the real one lacks, so this one's may not be real."]}, "run_times": {"relaxation_and_ground_state": ["The learned potential PET-OMat, first guess at the structure, which DFT may not use (20 atoms): 9 s on 4 vCPUs (AMD EPYC).", "r²SCAN single point, 10 runs (20 atoms): from 19 s (144 k-points, light settings) to 2.6 min (144 k-points, spin-polarised, light settings) on 4 vCPUs (Intel Xeon), summing to 11 min.", "r²SCAN single point, 5 runs (20 atoms): from 14 s (144 k-points, spin-polarised, light settings) to 54 s (968 k-points, spin-polarised) on 16 vCPUs, summing to 2.8 min.", "r²SCAN relaxation (20 atoms, 256 k-points, spin-polarised, 6 steps): 22 s on 16 vCPUs (AMD EPYC).", "r²SCAN single point with band energies (20 atoms, 968 k-points, bands at 130 k-points, spin-polarised): 1.7 min on 16 vCPUs (Intel Xeon).", "Together these used 2.1 vCPU-hours."]}}